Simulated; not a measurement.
{"formula": "Rb2CaMnF6", "space_group": "Fm-3m", "property": "effective masses", "method": {"name": "r²SCAN+U without spin–orbit coupling or phonons, as the bare bands' conductivity masses, averaged over each edge's carriers at 300 K", "program": "The DFT code and BoltzTraP2 26.3.1"}, "notes": ["The distance to the next band is the least at one k-point, among the states within 0.1 eV of the edge.", "A density-of-states mass is that of one band with both spins which would hold as many carriers.", "The moments are held in their order, which a real crystal may have lost at 300 K. Another order, even of nearly the same energy, can halve or double a heavy mass.", "These masses can depend strongly on the U, and with the same U two codes differed by a quarter in one of our tests. Real carriers in such a crystal may hop as small polarons, which are left out.", "The remaining notes are on the crystal's structure and ground state.", "In our tests on five chlorides and bromides, the gap in r²SCAN with a U was up to 1.5 eV too narrow. We have tested no fluoride, whose gap may be several eV too narrow.", "r²SCAN+U can choose the wrong magnetic order, or give one to a crystal that really has none."], "caution": "Some of these results are doubtful; see the notes after them.", "structure": {"cell": {"a": 8.684}, "sites": [["Rb", "8c", 0.25, 0.25, 0.25], ["Ca", "4a", 0, 0, 0], ["Mn", "4b", 0.5, 0.5, 0.5], ["F", "24e", 0.2564, 0, 0]], "relaxed_in": "r²SCAN+U (U = 1.7 eV on Mn)", "starting_structure": "a calculated one from the Alexandria database"}, "values": {"electron_mass_mₑ": 0.5, "electron_density_of_states_mass_mₑ": 0.31, "effective_density_of_conduction_states_at_300_K_per_cm3": 4.4e+18, "conduction_bottom_at": "Γ", "distance_to_the_next_conduction_band_of_its_spin_eV": 2.62, "distance_to_the_conduction_bottom_of_the_other_spin_eV": 0.3, "hole_mass_mₑ": 5.5, "hole_density_of_states_mass_mₑ": 16, "effective_density_of_valence_states_at_300_K_per_cm3": 1.6e+21, "valence_top_at": "L", "distance_to_the_next_valence_band_of_its_spin_eV": 0.0, "distance_to_the_valence_top_of_the_other_spin_eV": "over 3"}, "ground_state": {"method": "r²SCAN+U", "program": "dft", "energy_above_hull_meV_per_atom": 0, "magnetic_order": "ferromagnetic", "kind_of_order_is_decided_in_this_method": false}, "notes_on_the_results": {"notes": ["Holes, whose edge lies at L: 5.54 mₑ in all directions. Their density-of-states mass, that of one band with both spins which would hold as many carriers as all their valleys do, is 16.0 mₑ. Two bands of one spin meet at the edge, to within 5 meV. The other spin's edge lies about 3.10 eV lower.", "The remaining notes are on the crystal's structure and ground state.", "The magnetic order is undecided, since the lowest states are too close to rank with confidence.", "The gap depends on the order: in r²SCAN+U and on the same k-points, another state, with opposed spins and no net moment, has a gap that is 0.22 eV wider."], "on_the_method": {"known_error": "We have no test on magnets or on bands as narrow as its holes', whose masses depend strongly on the functional and the U, and whose real carriers often hop as small polarons."}}, "run_times": {"this_property": ["r²SCAN+U single point with band energies, 2 runs (10 atoms, 6×6×6 k-mesh, spin-polarised): 7 s (bands at 1 k-point) and 13 s (bands at 20 k-points) on 4 vCPUs (AMD EPYC).", "r²SCAN+U single point with band energies, 4 runs (10 atoms, 6×6×6 k-mesh, spin-polarised): from 8 s to 23 s (both of those: bands at 320 k-points) on 16 vCPUs, summing to 52 s.", "BoltzTraP2, band interpolation and Boltzmann transport (10 atoms, 4 bands, 169 irreducible k-points): 5 s on 4 vCPUs (AMD EPYC).", "Together these used 16 vCPU-minutes."]}}